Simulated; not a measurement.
{"material": "amorphous Y₅₂Hf₄₈ oxide", "family": "amorphous high-κ oxides", "design": {"base": "Hf", "second": "Y", "second_percent": 52, "third": null, "third_percent": 0, "fourth": null, "fourth_percent": 0, "nitrogen": 0}, "nominal_atomic_percent": {"Hf": 17.52, "O": 63.5, "Y": 18.98}, "method": "One cell of this glass, which learned potentials quenched from the melt and DFT then relaxed. One cell's values scatter about the glass's. Springs kept the hot anions from pairing. So fast a quench leaves more disorder than a real glass has, and the composition may really crystallise or unmix. VASP then calculated the cells in r²SCAN+rVV10 at one k-point, without spin. A cell counts as relaxed if no force is over 0.15 eV/Å. A learned potential proposes how the ions follow a strain or a field, and directions in which it slides are pinned. That can leave one cell's modulus a fifth too high. The moduli are Voigt's averages, an upper bound. Neighbours are counted within 1.32 times the cation's usual distance to its three nearest anions, and their means are over the cations. The mean bond length averages each kind of bond's median. The formation energy is from the elements' crystals and molecules, whose runs had their own cutoff and k-meshes, with no correction. The electrons' responses are plain r²SCAN's. The spectrum is of independent electrons on a finer mesh, with the empty bands raised by HSE06's shift. Tauc's line is fitted where α is 30,000 to 200,000 per cm, and no gap is given where it ends well below the cells' lowest transitions. The index is at 633 nm, from ε∞ in a finite field, with that spectrum's dispersion.", "check_against_measurements": {"summary": "Against measurements on dense films and bulk glasses of oxides and oxynitrides, this method's mean error, and its root-mean-square error in a change, were: density 1% low and 5% (45 cases); Young's modulus 18% low and 21% (29 cases); index 1% high and 3% (34 cases); dielectric constant κ 3% low and 37% (76 cases); Tauc gap 13% low and 23% (31 cases, and 1 with no value). Over amorphous materials of all sorts, they were 1% high and 2% for 50 bond lengths, and 1% high and 13% for 53 coordination numbers. No formation energy or thermal conductivity was compared.", "properties": {"density": {"bar": "met", "least_change_taken_as_resolved": "12%"}, "Young's modulus": {"bar": "missed, with an error in a change of 21% (23% among films), against a bar of 11% and 64% for predicting no change", "least_change_taken_as_resolved": "26%"}, "refractive index": {"bar": "missed, with an error in a change of 4.1% among films, against a bar of 3.5% and 19% for predicting no change", "least_change_taken_as_resolved": "7%"}, "dielectric constant κ": {"bar": "missed, with an error in a change of 37% (45% among films), against a bar of 15% and 90% for predicting no change", "least_change_taken_as_resolved": "57%"}, "Tauc gap": {"bar": "missed, with an error in a change of 23%, against a bar of 9% and 39% for predicting no change", "least_change_taken_as_resolved": "26%"}, "mean bond length": {"bar": "missed, with an error in a change of 2.7% among films, against a bar of 2% and 22% for predicting no change", "least_change_taken_as_resolved": "4%"}, "mean coordination number": {"bar": "missed, with an error in a change of 13% (15% among films), against a bar of 10% and 69% for predicting no change", "least_change_taken_as_resolved": "17%"}}}, "atoms_in_the_cell": {"Hf": 17, "O": 61, "Y": 18}, "density_g_per_cm3": 7.223, "youngs_modulus_gpa": 118.069, "mean_coordination": 6.314, "mean_bond_length_angstrom": 2.199, "formation_energy_ev_per_atom": -3.779, "bulk_modulus_gpa": 119.8, "shear_modulus_gpa": 44.196, "failures": [], "structure_from_the_learned_potential": {"cubic_cell_side_angstrom": 10.926, "positions_angstrom": {"Hf": [[3.804, 4.318, 3.884], [3.775, 9.677, 2.25], [4.583, 0.722, 4.85], [9.647, 10.903, 1.904], [5.999, 8.107, 0.73], [2.179, 4.223, 8.827], [5.021, 3.203, 8.605], [2.909, 9.833, 7.862], [8.854, 10.189, 9.814], [7.562, 5.693, 10.037], [4.605, 3.533, 0.922], [10.42, 9.675, 6.704], [2.038, 2.66, 6.095], [1.567, 1.669, 2.148], [5.068, 8.087, 4.761], [7.36, 3.335, 5.039], [10.769, 4.787, 3.573]], "O": [[3.674, 2.463, 4.834], [10.182, 9.243, 0.283], [0.331, 3.297, 2.028], [8.723, 9.27, 2.581], [2.009, 5.686, 10.584], [7.328, 5.313, 5.341], [1.968, 8.505, 9.295], [5.872, 3.708, 3.591], [4.171, 5.094, 8.508], [8.627, 0.947, 3.282], [0.874, 3.132, 4.531], [4.499, 7.659, 6.8], [3.27, 2.658, 7.781], [5.371, 10.027, 1.024], [2.957, 0.188, 3.561], [6.512, 1.205, 5.239], [8.321, 0.377, 0.485], [1.636, 6.063, 7.974], [3.172, 8.285, 4.006], [0.31, 0.846, 0.719], [10.673, 10.168, 8.752], [1.534, 9.013, 6.495], [3.634, 2.993, 10.237], [7.374, 6.47, 1.027], [9.031, 10.904, 5.933], [5.858, 7.801, 2.794], [9.758, 7.927, 7.38], [8.922, 6.306, 3.367], [2.342, 0.29, 9.139], [0.909, 3.161, 9.964], [0.158, 6.047, 1.88], [5.696, 6.953, 10.005], [0.328, 0.459, 3.284], [1.711, 8.917, 1.985], [8.684, 4.06, 10.699], [7.502, 8.74, 10.371], [0.801, 0.918, 6.418], [3.175, 2.985, 2.266], [3.13, 4.638, 5.878], [7.761, 10.028, 8.115], [10.321, 8.802, 4.866], [8.71, 2.621, 6.345], [5.318, 10.016, 3.863], [4.552, 9.442, 9.012], [8.976, 1.333, 9.081], [3.996, 10.783, 6.457], [6.979, 8.32, 5.56], [6.093, 3.415, 6.912], [10.905, 5.851, 5.292], [9.609, 6.411, 10.274], [4.909, 6.074, 4.572], [2.924, 0.241, 1.026], [6.124, 4.123, 10.239], [2.097, 5.485, 3.623], [6.044, 1.496, 9.073], [4.434, 5.3, 1.96], [7.258, 6.268, 8.091], [3.863, 7.976, 0.775], [5.686, 1.921, 0.921], [0.843, 3.466, 7.468], [9.068, 3.646, 3.94]], "Y": [[9.378, 7.455, 1.504], [4.528, 0.453, 10.428], [1.989, 6.467, 5.785], [8.969, 6.899, 5.506], [1.332, 9.981, 10.859], [7.653, 10.163, 4.286], [3.569, 7.017, 9.55], [5.524, 5.579, 6.685], [7.545, 2.264, 10.678], [6.423, 8.385, 8.216], [0.147, 7.312, 8.949], [10.064, 1.746, 4.833], [0.245, 1.567, 8.643], [10.769, 4.504, 0.269], [1.337, 9.581, 4.15], [7.531, 1.131, 7.332], [2.377, 6.616, 1.791], [6.704, 5.759, 3.08]]}}, "structure_relaxed_by_dft": {"cubic_cell_side_angstrom": 10.886, "positions_angstrom": {"Hf": [[3.771, 4.311, 3.877], [3.759, 9.644, 2.225], [4.569, 0.735, 4.803], [9.62, 10.836, 1.891], [5.977, 8.078, 0.723], [2.186, 4.198, 8.802], [5.021, 3.19, 8.588], [2.913, 9.772, 7.825], [8.825, 10.142, 9.771], [7.541, 5.676, 9.994], [4.608, 3.531, 0.935], [10.365, 9.661, 6.678], [2.024, 2.614, 6.087], [1.573, 1.651, 2.121], [5.028, 8.069, 4.747], [7.329, 3.313, 5.002], [10.72, 4.794, 3.562]], "O": [[3.65, 2.463, 4.819], [10.149, 9.204, 0.29], [0.331, 3.288, 2.038], [8.671, 9.213, 2.571], [2.033, 5.646, 10.555], [7.277, 5.293, 5.3], [1.971, 8.47, 9.254], [5.831, 3.694, 3.549], [4.169, 5.066, 8.485], [8.59, 0.94, 3.253], [0.863, 3.136, 4.542], [4.416, 7.631, 6.785], [3.27, 2.643, 7.753], [5.363, 9.996, 1.016], [2.936, 0.222, 3.528], [6.494, 1.209, 5.207], [8.277, 0.344, 0.487], [1.642, 6.038, 7.957], [3.147, 8.262, 3.976], [0.297, 0.846, 0.682], [10.655, 10.104, 8.729], [1.518, 8.945, 6.471], [3.647, 2.941, 10.212], [7.347, 6.44, 1.022], [8.984, 0.005, 5.909], [5.838, 7.781, 2.787], [9.675, 7.914, 7.363], [8.911, 6.274, 3.36], [2.351, 0.284, 9.09], [0.934, 3.133, 9.957], [0.167, 6.037, 1.866], [5.684, 6.92, 9.959], [0.322, 0.463, 3.258], [1.68, 8.902, 1.981], [8.662, 4.046, 10.66], [7.499, 8.676, 10.32], [0.8, 0.868, 6.38], [3.151, 2.984, 2.257], [3.133, 4.625, 5.874], [7.74, 10.007, 8.071], [10.263, 8.789, 4.849], [8.692, 2.639, 6.313], [5.29, 9.979, 3.838], [4.558, 9.411, 8.971], [8.96, 1.319, 9.063], [3.961, 10.741, 6.394], [6.92, 8.298, 5.588], [6.079, 3.389, 6.888], [10.849, 5.824, 5.305], [9.575, 6.389, 10.221], [4.864, 6.065, 4.551], [2.909, 0.245, 1.011], [6.103, 4.109, 10.221], [2.066, 5.47, 3.623], [6.049, 1.491, 9.061], [4.402, 5.306, 1.955], [7.235, 6.22, 8.041], [3.84, 7.977, 0.771], [5.677, 1.908, 0.958], [0.842, 3.439, 7.459], [9.016, 3.629, 3.888]], "Y": [[9.346, 7.423, 1.488], [4.506, 0.467, 10.374], [1.985, 6.459, 5.772], [8.918, 6.86, 5.513], [1.331, 9.93, 10.809], [7.624, 10.124, 4.27], [3.565, 6.987, 9.501], [5.479, 5.55, 6.651], [7.531, 2.246, 10.682], [6.426, 8.352, 8.16], [0.137, 7.295, 8.893], [10.021, 1.746, 4.795], [0.264, 1.552, 8.649], [10.741, 4.486, 0.272], [1.338, 9.573, 4.157], [7.514, 1.16, 7.314], [2.37, 6.6, 1.792], [6.678, 5.739, 3.064]]}}, "run_times": ["melt and quench on the learned potential PET-MAD-S 1.6 (with VASP's single points, to correct its pressure), 6 runs (96 to 104 atoms): 7,079 to 14,884 s each on 4 vCPUs (AMD EPYC).", "r²SCAN+rVV10 relaxation in VASP, 6 runs (96 to 104 atoms): 472 to 7,644 s each on 16 vCPUs (AMD EPYC, Intel Xeon).", "r²SCAN response to a field in VASP, 4 runs (96 to 104 atoms): 1,933 to 3,213 s each on 16 vCPUs (AMD EPYC).", "r²SCAN+rVV10 force constants in VASP, 4 runs (96 to 104 atoms): 607 to 1,058 s each on 16 vCPUs (AMD EPYC).", "r²SCAN+rVV10 elastic constants in VASP, 6 runs (96 to 104 atoms): 1,005 to 2,116 s each on 16 vCPUs (AMD EPYC).", "HSE06 levels in VASP, 4 runs (96 to 104 atoms): 305 to 1,297 s each on 16 vCPUs (AMD EPYC).", "r²SCAN optical spectrum in VASP, 4 runs (96 to 104 atoms): 846 to 1,387 s each on 16 vCPUs (AMD EPYC)."]}